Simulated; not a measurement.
{"film": "amorphous In–Ga–Zn oxide (In:Ga:Zn = 1:1:4)", "defect": "one H in an oxygen vacancy", "series": "Single H atoms in oxygen vacancies in amorphous In–Ga–Zn oxide (In:Ga:Zn = 1:1:4), from site to site", "method": "Plane-wave PAW DFT in our DFT code, at the one k-point (¼, ¼, ¼) and at the film's own fixed lattice. r²SCAN found the structures, with the middle of a smooth cutoff at 330 eV in the searches and then at 540 eV. HSE06, DD-PBE0 and HISS are single points at those structures, at 510 eV. DD-PBE0 has 1/ε∞ = 0.272 of exact exchange, by the film's calculated ε∞, and HISS is a double range-separated hybrid. An even number of electrons was relaxed without spin, and then tested for a lower magnetic state in r²SCAN, but in the hybrids only at saddles with a narrow gap. \"HSE06, relaxed\" is no single point, but has each structure converged again in HSE06. At each charge DFT relaxed starting structures about the site, and for a full shell that stayed there a learned potential proposed more. The lowest form at the site was taken, which needn't be the lowest in the cell. Where hops were searched, it then settled, step by step, into any lower minimum that it reaches with its electrons kept, either over less than 0.2 eV or, if that minimum is no hop away, by a way no higher than its lowest hop. Values are for the settled form unless they say otherwise. Only forms with the H on metal were searched, and a hydroxyl beside trapped electrons may lie lower. Further electrons count as the defect's if a metal within 4.2 Å of the H has a good share of them, so their trap may be a new bond beside it. Some starts at −1 moved metals or an O by 1 to 3 Å to make room for one, and how fast such a form arises is unknown. The learned potential followed up only the first round of those starts, and only where that gave a new or lower form. A formation energy has the Fermi level at the conduction edge, counts O from ½O₂ and H from ½H₂ at rest, and has Kumagai and Oba's correction for a charge's images. A level (q/q′) is the Fermi level at which those charges tie. Levels are counted from the same method's conduction edge in the perfect cell, with its atoms at rest, so a negative one is in the gap and a positive one in the band. That edge is at Γ, from a 2×2×2 mesh. Electrons that spread over more than a quarter of the atoms are the band's, and give no value. Atoms' shares and charges, lengths and harmonic wavenumbers are r²SCAN's. A free energy adds the ideal gas and three modes for each atom that comes or goes, and no other change in the film's vibrations or edges. To see whether the glass itself had relaxed, each full shell's form was undone, with any missing O put back in the best of up to 25 holes. A form one hop away wasn't, and may include such a gain. It's the end of one of the lowest few hops, and others may end lower. In, Ga and Zn count as bonded to O within 2.65, 2.35 and 2.5 Å, and to H within 2.45, 2.2 and 2.25. A bond to O is broken or made if it passes that by 0.15 Å on both sides. Coordinates are in Å from the O, the vacant site, the H or the middle of two H.", "film's_making": "The film is modelled by 6 cubic, periodic and stoichiometric cells of 156 atoms, with no surface and no hydrogen of their own. A learned potential cooled each from a melt, at 10 K/ps from 1,900 to 700 K, at no pressure. 2 more of this film's cells were dropped for beginning to crystallise. r²SCAN relaxed the cells to zero pressure, though a cube keeps a shear stress of about 1 GPa, and aged them: it put a vacancy (neutral, and +2) or a proton at each O, or a hydride beside each metal atom, relaxed, undid that and relaxed again, and kept any form that was over 0.04 eV lower with no O–O or metal–metal bond. A wider search can still find lower ones. A sputtered or ALD film isn't made so, and its structure may differ.", "known_errors": "At 34 sites r²SCAN's search was repeated with twice the effort and another seed. Of their 60 forms, 49 kept their energy within 0.05 eV. Seven came out lower, by up to 0.4 eV (about 30% of r²SCAN's gap), and four higher, by up to 0.75. Forms in five compositions were relaxed again in cells eight times as large, in r²SCAN at the lower cutoff and with no new search. Some bare vacancies then gave their electrons to the band, and fell by 0.4 to 1.5 eV (30% of r²SCAN's gap or more), so the small cell can hold forms that a film wouldn't. They were all three neutral ones whose filled level lay within 0.3 eV of the conduction edge, three of 13 from there to 0.7, and seven of nine at +1 within 0.6, but none of 13 deeper forms. With electrons kept at the defect, 39 levels moved by 0.05 eV (root mean square; 4% of that gap), and 81 formation energies by 0.06, but 20 others, in which more than five atoms move over 0.5 Å, by 0.18 (15%). At the same structures, 16 r²SCAN levels differed in VASP by 0.04 eV, and 40 formation energies by 0.07 (root mean squares; 3 and 5% of the gap). From each method's conduction edge, 29 levels lay on average 0.57 eV higher in r²SCAN than in the RPA with G₀W₀'s edge, and 0.40 higher in HSE06 (19 and 14% of G₀W₀'s gap). DD-PBE0's and HISS's differed from the RPA's by 2 and 5% of it (root mean squares), though their gaps are 17% wider. Those tests were made before starts that rearrange the film were added at −1. With about twice the starts, that form's energy then stayed within 0.05 eV at 11 of 16 sites, fell at two, by up to 0.7 eV (about half of r²SCAN's gap), and rose at three, by up to 0.5. In cells eight times as large, 20 forms with two electrons trapped beside one H were relaxed again too. Five of the nine whose filled level lay over r²SCAN's conduction edge or within 0.3 eV of it gave them to the band, but none of 11 deeper ones. With their electrons kept, their levels moved by 0.05 eV (root mean square; 3% of r²SCAN's gap). ", "lab_check": "We found no measured thermodynamic level or formation energy of this defect in an amorphous film, so those and their trends with composition are unchecked. In crystalline ZnO, r²SCAN makes H on an O site a shallow donor, as is observed. Five of hydrogen's harmonic wavenumbers in crystalline ZnO and In₂O₃ were 5.3% from measured ones in r²SCAN (root mean square, with the stretches' anharmonicity taken out), which just misses our bar of 5%. This defect's two were 8% low and 5% high. HSE06's gap of amorphous InGaZnO₄ is 21% under measured ones, and DD-PBE0's and HISS's are 8 to 9% over.", "cell": {"atoms": "In12 Ga12 Zn48 O84", "side_Å": 12.43, "film's_density_g/cm³": 5.7}, "site": "cell 2, site 98 (InGaZn2), an O that was chosen at random, apart from its cell's others, but its defect then led to a lower form of the cell, in which it needn't be a typical one", "that_O_in_the_perfect_film": {"its_metals_(and_how_many_O_each_has)": "Ga at 1.86 Å (5 O), Zn at 1.93 Å (4 O), In at 2.24 Å (5 O), Zn at 2.41 Å (5 O)", "Bader_charge_e": -1.3, "electron's_potential_energy_over_the_mean_at_O_eV": 0.16, "atoms_within_3.5_Å_xyz": "O 0.00 0.00 0.00; Ga 1.11 -1.02 1.08; Zn -1.14 1.05 1.15; In 0.92 0.48 -1.99; Zn -1.59 -1.07 -1.46; O 1.02 0.20 2.57; O 1.32 -2.50 -0.11; O -2.08 0.73 -1.91; O -0.02 -1.34 -2.60; O 0.33 2.42 -1.82; O 2.87 0.07 -1.31; O -2.39 -0.43 2.03; O -0.04 -2.36 2.16; O -2.09 -2.43 -0.12; Zn -1.36 2.85 -1.06; O -2.54 2.12 0.36; O 3.03 -0.86 1.23; Zn -0.42 -3.35 0.37; Zn 3.27 0.98 0.45; O -0.44 2.47 2.39"}, "cell's_gap_eV": {"r²SCAN": 1.3, "HSE06": 2.47, "DD-PBE0": 3.38, "HISS": 3.38, "HSE06, relaxed": 2.5}, "calculated_static_permittivity_in_the_correction": 12.2, "charges": [{"charge": "+1", "starting_structures": "26", "hydrogen_is": "H on metal", "hydrogen": [{"nearest_O_Å": 2.521, "its_metals": "Ga at 1.74 Å (4 O), Zn at 1.77 Å (3 O)", "Bader_charge_e": -0.48}], "from_the_chosen_site_Å": 0.3, "film's_change": {"furthest_move": "O by 0.36 Å"}, "atoms_within_3.5_Å_xyz": "H 0.00 0.00 0.00; Ga 1.13 -1.02 0.84; Zn -1.10 1.00 0.97; O 1.04 0.22 2.28; O 1.28 -2.42 -0.42; In 1.04 0.48 -2.53; Zn -1.67 -1.16 -1.91; O 0.47 2.26 -1.82; O -2.33 -0.47 1.73; O -0.01 -2.37 1.87; O -1.96 0.69 -2.18; O 0.04 -1.33 -2.87; O -2.04 -2.42 -0.46; O -2.46 2.06 0.09; O -0.37 2.46 2.09; O 3.04 -0.87 0.93; O 2.88 0.04 -1.63; Zn -1.28 2.83 -1.31; Zn -0.40 -3.37 0.07; Zn 1.62 2.11 2.12; Zn 3.30 0.97 0.12", "H's_wavenumbers_cm⁻¹": [1328, 1068, 641], "formation_energy_eV": {"r²SCAN": 3.3, "HSE06": 3.34, "DD-PBE0": 3.75, "HISS": 3.97, "HSE06, relaxed": 3.36}, "of_which_the_images'_correction_in_r²SCAN_eV": 0.13, "to_add_for_a_free_energy_eV": {"for its O, against 0.2 bar of O₂": {"100 °C": -0.39}, "for its H, against 0.05 bar of H₂": {"100 °C": 0.3, "250 °C": 0.43}, "note": "Those two gases can't be in equilibrium together. In H₂, water sets a far lower potential for O, which wasn't calculated."}}, {"charge": "0", "starting_structures": "4, of which 4 gave electrons to the conduction band", "no_form": "r²SCAN found none here, and the hybrids weren't tried."}, {"charge": "−1", "starting_structures": "66, of which 45 gave electrons to the conduction band and 6 trapped their charge elsewhere in the film", "hydrogen_is": "H on metal", "hydrogen": [{"nearest_O_Å": 2.497, "its_metals": "Zn at 1.63 Å (3 O), Ga at 1.85 Å (4 O)", "Bader_charge_e": -0.47}], "trapped_electrons": {"of_the_highest_filled_level": "Zn with 3 O has 17% (and gains 0.53 e), Zn with 3 O has 11% (and gains 0.29 e), In with 4 O has 10% (and gains 0.40 e)", "closest_of_those_metals": "Zn–Zn at 2.48 Å, against 2.77 in the perfect film"}, "from_the_chosen_site_Å": 0.72, "film's_change": {"furthest_move": "O by 2.08 Å", "move_over_0.5_Å": "2 O, 1 Zn and 1 In", "bonds_broken": "1 In–O, 1 Ga–O and 2 Zn–O", "bonds_made": "1 Ga–O and 3 Zn–O"}, "atoms_within_3.5_Å_xyz": "H 0.00 0.00 0.00; Zn -0.70 1.24 0.81; Ga 1.72 -0.40 0.55; Zn -1.04 -0.83 -1.97; O 2.15 1.22 -0.33; O -1.97 -0.22 1.69; O 1.69 -1.99 -0.47; O -1.56 -2.15 -0.58; O 1.59 0.44 2.23; O 0.35 -2.24 1.85; O -1.57 0.97 -2.34; Zn 0.11 -3.05 0.04; O -1.96 2.36 -0.11; Ga -2.86 -1.21 0.36; In 1.99 0.65 -2.39; O 0.63 -0.97 -2.96; Ga -0.96 -1.38 2.76; O 0.10 2.69 1.92; Zn -0.77 2.94 -1.63", "H's_wavenumbers_cm⁻¹": [1526, 1022, 703], "trapped_electrons'_Kohn–Sham_level_eV": {"r²SCAN": -0.06, "HSE06": -0.65, "DD-PBE0": -1.45, "HISS": -1.12, "HSE06, relaxed": -0.68}, "formation_energy_eV": {"r²SCAN": 5.39, "HSE06": 5.02, "DD-PBE0": 4.69, "HISS": 5.09, "HSE06, relaxed": 4.99}, "of_which_the_images'_correction_in_r²SCAN_eV": 0.08, "to_add_for_a_free_energy_eV": {"for its O, against 0.2 bar of O₂": {"100 °C": -0.39}, "for its H, against 0.05 bar of H₂": {"100 °C": 0.32}, "note": "Those two gases can't be in equilibrium together. In H₂, water sets a far lower potential for O, which wasn't calculated."}}], "level_(+1/−1)_from_the_conduction_edge_eV": {"r²SCAN": 1.05, "HSE06": 0.84, "DD-PBE0": 0.47, "HISS": 0.56, "HSE06, relaxed": 0.82}, "stable_charge_at_the_conduction_edge,_before_any_hop": {"r²SCAN": "+1", "HSE06": "+1", "DD-PBE0": "+1", "HISS": "+1", "HSE06, relaxed": "+1"}, "those_methods_agree_on_it": true, "notes": ["Adding this defect and undoing it lowered the cell by 0.05 eV in r²SCAN, so the search began again from the lower cell, in which the chosen O may have moved, and all values are counted from that.", "At charge −1, in r²SCAN, the highest filled level lies over the conduction edge or within 0.3 eV of it, so in a larger cell the band may take its electrons.", "At charge −1, a start whose charge was trapped further off, and so doesn't count as this defect's, lay 1.3 eV lower in the search."], "note_on_the_runs": "A run of rough relaxations has up to four, with the time of all and the steps of the longest.", "run_times": ["rough r²SCAN relaxations of a search, in our DFT code, 27 runs (156 atoms): 28 to 342 s each on 8 vCPUs (AMD EPYC, Intel Xeon).", "relaxations with a learned potential, and not DFT, 4 runs (156 atoms): 4 to 6 s each on one shared H100.", "rough r²SCAN relaxations of a search, in our DFT code, 47 runs (156 atoms): 123 to 2,808 s each on 4 vCPUs (AMD EPYC, Intel Xeon).", "r²SCAN relaxation and single point, in our DFT code, 5 runs (156 atoms): 161 to 219 s each on 8 vCPUs (AMD EPYC).", "single points in HSE06, DD-PBE0, HISS, with the search for lower states, in our DFT code, 2 runs (156 atoms): 50 to 52 s each on one H200.", "HSE06 relaxation and single point, in our DFT code, 2 runs (156 atoms): 19 to 33 s each on one H200.", "r²SCAN force constants by finite differences, in our DFT code, 3 runs (156 atoms): 173 to 241 s each on 8 vCPUs (AMD EPYC).", "single points in HSE06, DD-PBE0, HISS, with the search for lower states, in our DFT code (156 atoms): 52 s on one H100.", "HSE06 relaxation and single point, in our DFT code (156 atoms): 22 s on one H100.", "the molecule O₂ in each method, in our DFT code (2 atoms): 50 s on one H200.", "the molecule H₂ in each method, in our DFT code (2 atoms): 51 s on one H200.", "single points in r²SCAN, HSE06, DD-PBE0, HISS, with the search for lower states, in our DFT code (156 atoms): 106 s on one H200.", "single points in HSE06, with the search for lower states, in our DFT code (156 atoms): 37 s on one H200."]}